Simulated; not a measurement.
{"formula": "Nb5Ga3", "space_group": "I4/mcm", "property": "relaxed structure and ground state", "method": {"name": "PBE0", "program": "dft", "in_general": "The crystal is relaxed with density functional theory in a plane-wave PAW code, using PBE0, a hybrid functional with a quarter of exact exchange, with spin. DFT starts from a learned potential's guess (PET-MAD or PET-OMat) where that lies near the starting structure, and from the starting structure too where the guess goes far. A few collinear magnetic orders are tried wherever a moment survives, and the relaxation keeps the starting symmetry unless such an order lowers it. All this is at 0 K, for perfectly ordered crystals, without zero-point energy, spin–orbit coupling, a Hubbard U or long-range dispersion forces. Here r²SCAN relaxes each crystal first and searches its magnetic orders. PBE0 then relaxes it again on a coarser k-mesh, and its energy is corrected to the usual mesh by the change that r²SCAN shows between the two. In HSE06, where we tested it, that leaves an error of about 2 meV per atom in an insulator, and up to 20 in a metal. Where both functionals give a crystal no moments and a gap of over 0.15 eV, and r²SCAN shows that the coarser mesh displaces its structure, that is corrected in the same way."}, "notes": ["PBE0 began from r²SCAN's result, and ran on a coarser k-mesh. Its energy is corrected to the usual mesh by the change that r²SCAN shows between the two, which in a metal leaves it uncertain by 5 to 20 meV per atom."], "structure": {"cell": {"a": 10.305, "c": 5.033}, "sites": [["Nb", "4b", 0, 0.5, 0.25], ["Nb", "16k", 0.0747, 0.2205, 0], ["Ga", "4a", 0, 0, 0.25], ["Ga", "8h", 0.1659, 0.6659, 0]], "relaxed_in": "PBE0", "starting_structure": "a calculated one from the Alexandria database", "before_relaxation": {"space_group": "I4/mcm", "cell": {"a": 10.311, "c": 5.068}, "sites": [["Nb", "4b", 0, 0.5, 0.25], ["Nb", "16k", 0.0754, 0.2207, 0], ["Ga", "4a", 0, 0, 0.25], ["Ga", "8h", 0.1652, 0.6652, 0]]}}, "values": {"volume_Å3_per_atom": 16.7, "density_g_per_cm3": 8.37, "formation_energy_eV_per_atom": -0.475, "band_gap_eV": 0.0, "magnetic_order": "none"}, "notes_on_the_results": {"notes": ["Relaxed Nb₅Ga₃: space group I4/mcm, 16 atoms in the primitive cell, 16.70 Å³ per atom, 8.37 g/cm³", "Neighbours: Nb1 has 10 Nb (2 at 2.52 and 8 at 3.24 Å) and 4 Ga at 2.73 Å. Nb2 has 6 Ga at 2.71 to 2.93 Å and 9 Nb at 2.95 to 3.39 Å. Ga1 has 2 Ga at 2.52 Å and 8 Nb at 2.71 Å. Ga2 has 10 Nb (4 at 2.73, 2 at 2.74 and 4 at 2.93 Å).", "Formation energy: −0.475 eV per atom, from bcc Nb (space group Im-3m) and α-Ga (space group Cmce).", "Magnetism: no moments. No lower state with moments came from a search in r²SCAN, or from a start with high spins in PBE0.", "r²SCAN had relaxed the crystal to 16.81 Å³ per atom.", "Band gap (PBE0): none, so it is a metal."]}, "run_times": {"this_calculation": ["The learned potential PET-MAD, first guess at the structure, which DFT may not use (16 atoms): 9 s on 4 vCPUs (Intel Xeon).", "r²SCAN single point, 8 runs (16 atoms): from 6 s (45 k-points) to 20 s (160 k-points, spin-polarised, light settings) on 4 vCPUs (AMD EPYC), summing to 2.0 min.", "r²SCAN single point, 5 runs (spin-polarised, light settings): from 10 s to 19 s (both of those: 16 atoms, 160 k-points) on 16 vCPUs (AMD EPYC), summing to 76 s.", "r²SCAN relaxation (16 atoms, 160 k-points, 5 steps): 42 s on 16 vCPUs (Intel Xeon).", "PBE0 single point, 3 runs (16 atoms, 45 k-points): from 1.9 min to 6.3 min (spin-polarised) on 16 vCPUs (AMD EPYC), summing to 13 min.", "PBE0 relaxation (16 atoms, 45 k-points, 5 steps): 12 min on 16 vCPUs (AMD EPYC).", "Together these used 7.3 vCPU-hours."]}}